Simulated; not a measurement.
{"formula": "Cu2Ga2SeS3", "space_group": "C2", "property": "point defect", "of": {"defect": "S vacancy", "site": ["S", "4c", 0.2498, 0.2355, 0.2522]}, "method": {"name": "DD-RSH-CAM supercell at one k-point, with the atoms held where r²SCAN left them after a search in PBEsol, and corrected for its size", "program": "VASP 6.6.1, with our DFT code for the band gap and the permittivities, and pydefect 0.10.1 for the correction", "known_error": "Seven anion vacancies' levels were 0.2 eV from measured ones on average."}, "notes": ["The remaining notes are on the crystal's structure and ground state.", "r²SCAN puts Cu's and Ag's filled d levels too high, so such a compound's gap is typically 0.6 to 1.1 eV too narrow, and can close."], "caution": "Some of these results are doubtful; see the notes after them.", "structure": {"cell": {"a": 11.926, "b": 5.38, "c": 5.397, "beta": 116.67}, "sites": [["Cu", "4c", 0.1324, 0, 0.8679], ["Ga", "4c", 0.1267, 0.4804, 0.3825], ["Se", "2a", 0, 0.7444, 0], ["S", "2b", 0, 0.2353, 0.5], ["S", "4c", 0.2498, 0.2355, 0.2522]], "relaxed_in": "r²SCAN", "starting_structure": "a calculated one from the Open Quantum Materials Database"}, "values": {"host_band_gap_eV": 2.52, "stable_charges": [0, -1, -2], "further_charges_may_be_stable": true, "transition_levels": [{"charges": "0/-1", "above_valence_band_eV": 1.97, "below_conduction_band_eV": 0.55}, {"charges": "-1/-2", "above_valence_band_eV": 2.14, "below_conduction_band_eV": 0.38}]}, "ground_state": {"method": "r²SCAN", "program": "our DFT code", "energy_above_hull_meV_per_atom": 5, "magnetic_order": "none"}, "notes_on_the_results": {"notes": ["Charges from +2 to −2 were calculated, in a supercell of 48 atoms whose images lie 10.0 Å apart. There, at one mean-value k-point, away from Γ, VASP relaxed 13 defect structures with PBEsol, and then, with r²SCAN, the best at each charge that the defect held. A relaxation stops, often at its first step in the second functional, once it is predicted to gain under 4 meV more in the first or 8 meV in the second, and that gain is counted. One that runs out of steps may have up to 50 meV left. The size correction (after Kumagai and Oba) uses a static permittivity of 9.9 to 10.7 by axis. Of two sites it is on the one that is lowest at a charge of +2, by 0.05 eV in PBEsol. Its other charges were started only there, and on another site its levels may differ.", "VASP then ran DD-RSH-CAM on three of the defect's structures and on the perfect cell, with the atoms held. Those are the states that were stable in r²SCAN or might become so, and the hybrid hasn't tested any other charge. The valence-band top is the perfect cell's highest level, moved by r²SCAN's step from its k-point to the true top, and the gap of 2.5 eV is DD-RSH-CAM's by our DFT code. DD-RSH-CAM's share of exact exchange falls from 100% at short range to 13% at long range, which is the inverse of the crystal's electronic permittivity, and is half way between at 0.4 Å. In our tests DD-RSH-CAM gives Cu₂O its measured gap, but makes those of CuCl, CuBr and CuI 0.5 to 0.8 eV too wide.", "As the Fermi level rises through the gap, the defect's charge seems to go from 0 to −1, then −2. (0/−1) lies 1.97 eV above the valence-band top and 0.55 eV below the conduction-band bottom. (−1/−2) lies 2.14 eV above the valence-band top and 0.38 eV below the conduction-band bottom. No positive state was found to be stable in the gap.", "Counting from the valence-band top, the study from r²SCAN's energies, in HSE06's gap of 1.9 eV, has (0/−1) at 1.46 eV; (−1/−2) at 1.78 eV. That puts (0/−1) 0.47 eV and (−1/−2) 0.15 eV below HSE06's conduction-band bottom.", "At a charge of 0, its 2 nearest Cu (at first 2.29 Å away) move about 0.55 Å outwards, and its 2 nearest Ga (at first 2.31 Å away) move about 0.4 Å inwards. At a charge of −1, with one unpaired electron and 48% of the atoms' spin on two Ga and one Se, its 2 nearest Cu (at first 2.29 Å away) move about 0.8 Å inwards, and its 2 nearest Ga (at first 2.31 Å away) move about 0.4 Å inwards. At a charge of −2, its 2 nearest Cu (at first 2.29 Å away) move about 0.8 Å inwards, and its 2 nearest Ga (at first 2.31 Å away) move about 0.45 Å inwards.", "The study in r²SCAN has these doubts, which the hybrid hasn't tested. A separate search, for the crystal's doping limits, found this defect lower, with a formation energy at the valence-band top of 1.32 eV at a charge of +2, 2.97 eV at −1 and 4.67 eV at −2, though perhaps on another site. So a stable charge or a level may be missing or wrong here.", "The charge −1 is stable by only 0.09 eV, which is within this method's error, so it may not be stable at all."]}, "run_times": {"this_property": ["Our DFT code, r²SCAN DFPT permittivity and Born charges with their ground state (8 atoms, 128 k-points, 432-point k-mesh for the density and further k-points of its own for the field's response): 3.0 min on 16 vCPUs (Intel Xeon).", "Our DFT code, RPA@r²SCAN dielectric matrix at one q-point with its ground state (8 atoms, 4 k-points, 645 empty bands, 150 eV screening cutoff): 11 s on 16 vCPUs (AMD EPYC).", "Our DFT code, DD-RSH-CAM single point (8 atoms, 5×5×5 k-mesh): 1.8 min on 16 vCPUs (AMD EPYC).", "Our DFT code, r²SCAN single point (8 atoms, 60 k-points): 6 s on 4 vCPUs (AMD EPYC).", "Our DFT code, HSE06 single point (8 atoms, 5×5×5 k-mesh): 72 s on 16 vCPUs (AMD EPYC).", "Our DFT code, r²SCAN single point with band energies (8 atoms, 128 k-points, bands at 4 k-points): 9 s on 4 vCPUs (AMD EPYC).", "Our DFT code, r²SCAN DFPT Γ-point phonons, permittivity and Born charges with their ground state (8 atoms, 128 k-points, 432-point k-mesh for the density and further k-points of its own for the field's response): 2.0 min on 16 vCPUs (AMD EPYC).", "pydefect, finite-size charge corrections, 14 runs: 2 to 3 s each on 4 vCPUs (AMD EPYC), summing to 41 s.", "Its runs, timed or not, include those on the perfect crystal, and the semilocal search for the defect's structures."]}}